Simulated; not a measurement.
{"material": "amorphous SiO₂/largely crystalline HfO₂ with an oxide layer of Nd", "family": "dipole layers between amorphous silica and largely crystalline hafnia", "design": {"dopant": "Nd", "codopant": null, "share": 50}, "added_cations_1e14_per_cm2": {"Nd": 7.26}, "method": "Learned potentials made this structure. NEP89 quenched the two films, and PET-MAD relaxed them, and then, with every mass set to 25 u, melted the middle of the stack at 5000 K, held it at 3200 K for 4.5 ps, cooled it to 1400 K in 9 ps and then to 100 K, and relaxed it. r²SCAN in our DFT code at 500 eV (PAW, Γ point, dipole correction) then relaxed it for up to 12 steps, towards 0.12 eV/Å. Atoms tagged 0 stayed where the potentials put them, and those tagged 2 moved as one body. The undoped stacks' and crystalline oxides' values were calculated beforehand in our DFT code, with the same PAW files. A threshold shift is the vacuum step of a blank, which is the same stack with a layer of HfO₂, less this stack's. The learned potential is poor for open 4f shells, so it melted La in place of Nd, and only the DFT relaxation tells the two apart. There Nd is trivalent, with its 4f electrons held in the core, so their levels are left out of the gap.", "check_against_measurements": "This method missed its check: for six elements, differences between mean shifts were 0.32 V off, where 0.25 was allowed and predicting no change gives 0.44. That supports a large change's direction, and not its size. The other quantities are unchecked. No measured shift was compared for Nd.", "limits": "There is no silicon channel, gate metal or fixed charge, and the layer was put at the interface by hand. The potentials have no explicit long-range electrostatics. PET-MAD's energies favour large dipoles more than r²SCAN's do, so it probably exaggerates differences between layers. The slab's free faces can set its gap. The melt's height is fixed by an assumed volume for each oxide, which the added thickness mostly repeats.", "note": "This is one small glass. Its step scatters from glass to glass by 0.6 to 1.2 V, depending on the layer, so only the mean of many is a prediction. A state's shares are as our DFT code divides it among the atoms, and another division would give other shares.", "caution": "Some of these results are doubtful; see the notes after them.", "zero_of_the_shifts": "The blank only adds HfO₂ to HfO₂, which should shift nothing, yet its vacuum step lies 0.26 ± 0.05 V from that of the stack with no layer, for an unknown cause. So the zero of these shifts is unsure by about that much, and those from the blank were mostly more negative than the measured ones.", "threshold_shift_of_all_cells_V": {"mean": -0.508, "standard_error": 0.069, "cells": 127, "mean_from_the_stack_with_no_layer": -0.242}, "r2SCAN": {"vacuum_step_hafnia_less_silica_eV": -0.335, "slab_gap_eV": 4.182, "highest_filled_state_shares": {"O": 0.95, "Si": 0.01, "Hf": 0.03, "Nd": 0.01}, "lowest_empty_state_shares": {"O": 0.62, "Si": 0.29, "Hf": 0.01, "Nd": 0.08}, "threshold_shift_V": -0.931, "largest_force_left_eV_per_angstrom": 0.109, "dopants": {"Nd": {"effective_coordination_number": 5.74, "oxygen_bond_angstrom": 2.407, "share_of_its_oxygens_on_Si": 0.71, "share_of_its_oxygens_on_Hf": 0.35}}, "Si_O_Si_bridges": 39, "oxygens_on_one_Si": 18, "O_O_bonds": 0}, "structure_from_the_learned_potentials": {"cell_angstrom": [10.5, 10.5, 29.0], "elements": "O O Si O O O O O O Si Si O Si Si Si O O O Si O O O Si O O O Si Si O O Si O O O Si O Si O O Si O O O O O Si O Si O Si Si O O Si Si Si O O O O O Si O O O O Si Si O O O O Hf O O Hf Hf O O Hf O O O Hf O O O O O O O O O Hf O O O Hf Hf O O Hf O Hf O O Hf O Hf O Hf O O O Hf O Hf Hf O O O O O Hf Hf O Hf Hf Hf Hf O O O O O O Hf O O O O Hf O O Nd O Nd O Nd Nd O O O O Nd O Nd O O O O Nd O Nd", "tags": "01111011100000101111101111100001011011100010001001100011011011101101010121122121111122211211222211222111122221212111122222112112111111221122222211111111111111111111", "positions_angstrom": [[4.499, 5.243, 7.941], [1.982, 2.448, 9.555], [4.845, 4.54, 12.1], [7.991, 5.421, 17.982], [3.06, 8.212, 11.713], [5.368, 9.921, 7.771], [7.567, 7.3, 13.659], [8.973, 2.717, 12.259], [9.91, 2.971, 9.381], [0.792, 3.009, 8.592], [7.914, 2.068, 6.317], [8.447, 5.785, 8.45], [2.76, 0.124, 5.577], [0.438, 2.083, 5.807], [8.68, 6.202, 9.983], [2.792, 8.955, 5.163], [1.942, 3.648, 11.857], [9.424, 7.618, 9.8], [7.146, 6.239, 12.555], [7.409, 6.452, 10.96], [10.209, 10.062, 10.275], [0.823, 3.657, 5.422], [4.294, 8.529, 10.691], [6.146, 1.317, 9.744], [10.207, 7.973, 12.178], [5.576, 5.897, 12.654], [1.168, 0.518, 13.434], [3.788, 9.513, 7.964], [1.086, 4.467, 7.873], [6.609, 2.054, 5.312], [2.963, 7.455, 5.994], [4.798, 7.247, 9.832], [4.731, 3.863, 5.687], [5.905, 3.357, 11.598], [3.928, 5.908, 9.371], [4.02, 1.155, 5.158], [2.286, 2.27, 11.139], [9.562, 5.15, 10.927], [5.514, 9.09, 11.634], [8.201, 5.135, 6.993], [9.337, 1.757, 5.564], [6.716, 5.608, 6.424], [5.834, 4.859, 16.238], [8.079, 3.522, 7.021], [2.84, 0.066, 7.196], [6.01, 0.874, 8.187], [4.148, 4.899, 10.673], [5.057, 2.26, 5.844], [9.622, 5.495, 6.223], [9.323, 4.284, 12.373], [5.456, 1.864, 11.165], [3.342, 8.028, 7.471], [1.396, 0.926, 5.116], [5.08, 5.308, 6.412], [2.78, 8.332, 13.355], [1.006, 6.658, 16.402], [7.493, 1.018, 7.508], [1.531, 9.404, 13.549], [4.019, 4.093, 13.38], [1.676, 6.366, 6.011], [2.377, 6.248, 9.505], [6.76, 9.841, 12.378], [6.379, 0.963, 12.168], [4.261, 6.503, 5.614], [3.69, 9.586, 9.599], [9.208, 7.332, 19.838], [0.707, 5.04, 6.36], [9.557, 8.777, 10.949], [0.707, 1.94, 7.389], [1.402, 1.104, 11.906], [5.08, 1.998, 7.457], [8.074, 9.458, 11.454], [9.054, 4.718, 22.344], [5.535, 10.482, 20.155], [7.255, 9.995, 13.903], [3.802, 2.131, 23.45], [7.302, 2.132, 23.452], [2.185, 1.305, 14.415], [5.552, 6.08, 23.825], [1.988, 8.701, 18.452], [2.081, 10.151, 20.204], [5.216, 8.684, 16.473], [4.065, 8.1, 18.988], [8.871, 8.708, 18.369], [0.298, 8.854, 22.068], [9.055, 3.275, 23.874], [3.802, 8.853, 22.065], [3.646, 5.476, 17.998], [6.998, 2.777, 18.575], [3.806, 6.132, 21.866], [2.43, 6.791, 13.714], [2.136, 4.849, 20.149], [7.297, 8.852, 22.067], [9.047, 9.966, 22.352], [7.3, 6.133, 21.866], [9.048, 0.832, 23.824], [1.856, 7.338, 19.928], [0.286, 5.975, 19.703], [5.55, 9.97, 22.355], [7.307, 3.603, 22.058], [2.051, 3.273, 23.868], [0.323, 0.73, 19.75], [3.359, 2.982, 16.518], [5.378, 3.08, 17.167], [9.297, 2.001, 19.335], [0.303, 6.134, 21.865], [5.555, 4.72, 22.343], [5.551, 0.835, 23.831], [0.299, 7.377, 23.454], [7.524, 10.268, 18.131], [3.801, 7.378, 23.454], [1.752, 2.005, 19.05], [9.046, 8.521, 23.879], [5.576, 5.395, 20.176], [8.912, 3.63, 18.184], [3.077, 10.284, 17.833], [7.427, 6.166, 19.772], [0.301, 2.13, 23.448], [2.05, 6.078, 23.821], [3.805, 3.602, 22.056], [2.051, 0.831, 23.821], [0.298, 0.883, 21.865], [8.751, 3.389, 16.187], [7.402, 1.043, 19.646], [7.297, 7.377, 23.456], [5.932, 1.969, 15.541], [2.387, 3.852, 18.13], [2.05, 9.965, 22.349], [5.577, 9.298, 18.273], [3.73, 6.287, 19.793], [1.79, 5.228, 16.27], [8.98, 10.174, 20.246], [0.198, 9.773, 18.294], [9.02, 4.789, 20.229], [3.808, 0.883, 21.867], [2.05, 8.521, 23.877], [3.671, 1.054, 19.392], [4.131, 2.966, 18.985], [7.298, 0.883, 21.868], [0.303, 3.603, 22.054], [5.548, 8.524, 23.883], [2.054, 4.717, 22.343], [9.051, 6.08, 23.823], [5.553, 3.277, 23.869], [9.414, 8.736, 14.36], [10.379, 6.762, 15.276], [1.424, 6.052, 11.543], [7.94, 4.877, 13.073], [8.044, 5.806, 15.728], [4.117, 0.28, 15.654], [0.049, 4.674, 13.302], [5.165, 0.91, 17.852], [8.516, 8.137, 16.527], [4.016, 8.856, 14.198], [7.904, 1.897, 14.45], [6.89, 7.901, 18.933], [4.226, 6.682, 15.797], [2.183, 7.844, 16.506], [3.866, 1.735, 11.213], [10.11, 0.584, 13.921], [0.332, 4.362, 18.324], [2.04, 3.713, 14.379], [0.344, 7.042, 17.877], [8.898, 1.336, 10.369]]}, "structure_after_r2SCAN": {"cell_angstrom": [10.5, 10.5, 29.0], "elements": "O O Si O O O O O O Si Si O Si Si Si O O O Si O O O Si O O O Si Si O O Si O O O Si O Si O O Si O O O O O Si O Si O Si Si O O Si Si Si O O O O O Si O O O O Si Si O O O O Hf O O Hf Hf O O Hf O O O Hf O O O O O O O O O Hf O O O Hf Hf O O Hf O Hf O O Hf O Hf O Hf O O O Hf O Hf Hf O O O O O Hf Hf O Hf Hf Hf Hf O O O O O O Hf O O O O Hf O O Nd O Nd O Nd Nd O O O O Nd O Nd O O O O Nd O Nd", "tags": "01111011100000101111101111100001011011100010001001100011011011101101010121122121111122211211222211222111122221212111122222112112111111221122222211111111111111111111", "positions_angstrom": [[4.499, 5.243, 7.941], [2.019, 2.457, 9.507], [4.943, 4.587, 12.069], [8.326, 5.413, 17.581], [3.106, 8.24, 11.594], [5.368, 9.921, 7.771], [7.744, 7.312, 13.518], [9.047, 2.722, 12.079], [9.912, 2.994, 9.365], [0.792, 3.009, 8.592], [7.914, 2.068, 6.317], [8.447, 5.785, 8.45], [2.76, 0.124, 5.577], [0.438, 2.083, 5.807], [8.784, 6.279, 9.919], [2.792, 8.955, 5.163], [2.076, 3.683, 11.788], [9.439, 7.715, 9.617], [7.264, 6.255, 12.443], [7.488, 6.495, 10.861], [10.262, 10.178, 10.107], [0.823, 3.657, 5.422], [4.365, 8.557, 10.62], [6.21, 1.351, 9.719], [10.339, 8.016, 11.945], [5.696, 5.947, 12.612], [1.28, 0.502, 13.355], [3.788, 9.513, 7.964], [1.086, 4.467, 7.873], [6.609, 2.054, 5.312], [2.963, 7.455, 5.994], [4.83, 7.279, 9.74], [4.731, 3.863, 5.687], [5.989, 3.386, 11.571], [3.952, 5.923, 9.362], [4.02, 1.155, 5.158], [2.361, 2.287, 11.078], [9.708, 5.243, 10.842], [5.633, 9.101, 11.502], [8.201, 5.135, 6.993], [9.337, 1.757, 5.564], [6.716, 5.608, 6.424], [6.185, 4.913, 15.836], [8.079, 3.522, 7.021], [2.84, 0.066, 7.196], [6.01, 0.874, 8.187], [4.272, 4.935, 10.642], [5.057, 2.26, 5.844], [9.622, 5.495, 6.223], [9.445, 4.282, 12.216], [5.529, 1.9, 11.148], [3.342, 8.028, 7.471], [1.396, 0.926, 5.116], [5.08, 5.308, 6.412], [2.923, 8.426, 13.238], [1.307, 6.665, 15.992], [7.493, 1.018, 7.508], [1.579, 9.377, 13.46], [4.136, 4.174, 13.363], [1.676, 6.366, 6.011], [2.4, 6.217, 9.539], [6.866, 9.852, 12.272], [6.468, 0.976, 12.107], [4.261, 6.503, 5.614], [3.71, 9.635, 9.58], [9.531, 7.312, 19.455], [0.707, 5.04, 6.36], [9.658, 8.86, 10.757], [0.707, 1.94, 7.389], [1.506, 1.111, 11.844], [5.08, 1.998, 7.457], [8.173, 9.524, 11.308], [9.386, 4.698, 21.896], [5.87, 10.432, 19.741], [7.438, 9.994, 13.762], [4.134, 2.111, 23.001], [7.634, 2.112, 23.003], [2.308, 1.277, 14.324], [5.883, 6.06, 23.376], [2.332, 8.684, 18.048], [2.405, 10.123, 19.768], [5.513, 8.61, 16.057], [4.399, 8.068, 18.574], [9.207, 8.688, 17.998], [0.63, 8.834, 21.62], [9.387, 3.256, 23.425], [4.134, 8.833, 21.617], [4.022, 5.405, 17.545], [7.303, 2.791, 18.161], [4.138, 6.112, 21.417], [2.711, 6.854, 13.593], [2.474, 4.826, 19.705], [7.628, 8.832, 21.618], [9.379, 9.946, 21.903], [7.632, 6.114, 21.417], [9.38, 0.812, 23.375], [2.19, 7.294, 19.485], [0.599, 5.961, 19.268], [5.882, 9.95, 21.906], [7.639, 3.583, 21.609], [2.383, 3.253, 23.419], [0.642, 0.707, 19.304], [3.634, 2.928, 16.154], [5.663, 3.168, 16.802], [9.604, 1.95, 18.877], [0.635, 6.114, 21.416], [5.887, 4.7, 21.894], [5.883, 0.815, 23.382], [0.631, 7.357, 23.006], [7.857, 10.254, 17.677], [4.133, 7.358, 23.006], [2.071, 1.967, 18.627], [9.378, 8.502, 23.43], [5.907, 5.362, 19.734], [9.219, 3.612, 17.8], [3.428, 10.265, 17.429], [7.742, 6.166, 19.347], [0.633, 2.11, 23.0], [2.382, 6.058, 23.372], [4.137, 3.582, 21.607], [2.382, 0.811, 23.373], [0.63, 0.863, 21.416], [9.072, 3.38, 15.792], [7.694, 1.018, 19.186], [7.629, 7.357, 23.007], [6.148, 2.018, 15.208], [2.678, 3.805, 17.777], [2.382, 9.945, 21.901], [5.902, 9.261, 17.814], [4.074, 6.251, 19.338], [2.032, 5.2, 15.914], [9.297, 10.142, 19.796], [0.536, 9.752, 17.857], [9.335, 4.763, 19.794], [4.14, 0.863, 21.418], [2.382, 8.501, 23.428], [4.025, 1.027, 19.016], [4.438, 2.948, 18.623], [7.63, 0.863, 21.419], [0.635, 3.583, 21.605], [5.88, 8.504, 23.435], [2.386, 4.697, 21.894], [9.383, 6.06, 23.374], [5.885, 3.258, 23.42], [9.565, 8.762, 14.116], [10.683, 6.827, 14.866], [1.507, 6.127, 11.598], [8.062, 4.881, 12.91], [8.423, 5.783, 15.383], [4.368, 0.407, 15.38], [0.151, 4.624, 13.186], [5.511, 0.906, 17.502], [8.799, 8.081, 16.177], [4.17, 9.12, 13.895], [8.156, 1.87, 14.23], [7.222, 7.903, 18.541], [4.529, 6.61, 15.414], [2.529, 7.785, 16.152], [3.944, 1.753, 11.169], [10.222, 0.582, 13.829], [0.639, 4.312, 17.94], [2.16, 3.622, 14.218], [0.614, 7.024, 17.461], [8.835, 1.344, 10.232]]}, "notes_on_the_results": {"known_limit": "Where our DFT code holds a lanthanide's 4f shell in the core, it uses pslibrary's PAW files with an added f projector. That projector was set by agreement with VASP, so a repeat in VASP isn't wholly independent. "}, "run_times": ["melt and quench of 2 cells with the learned potential PET-MAD, 64 runs (164 atoms): 2,869 to 5,592 s each on 4 vCPUs (AMD EPYC, Intel Xeon).", "r²SCAN relaxation in our DFT code, 127 runs (164 atoms): 146 to 1,504 s each on 16 vCPUs (AMD EPYC, Intel Xeon).", "HSE06 single point in our DFT code, 4 runs (164 atoms): 504 to 680 s each on 16 vCPUs (AMD EPYC, Intel Xeon)."]}